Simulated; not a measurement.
{"fragment": "SiC", "formula": "SiC", "face": "Al₃Ti(110)", "about": "Part of a survey of atoms and small clusters of C, B, Si and P, some with N or O, which a precursor or co-reactant might leave in the thermal atomic layer deposition of Al3Ti on itself. The slab was cut from the crystal at rev-vdW-DF2's lattice (a = 3.833, c = 8.610 Å), and is 8.1 Å thick, with its lowest 57% of atoms held and Al outermost. In rev-vdW-DF2 it had the lowest surface energy of 23 endings of 9 low-index faces that aren't polar, each in its smallest cell, at chemical potentials midway between those of the film's equilibria with its two neighbouring solids. In rev-vdW-DF2's tests of this slab with Cl, CO and an adatom, a finer k-mesh than the energies' moved an energy of adsorption by up to 0.03 eV (1.9%), a wider cell (where the site was the same) by 0.007 eV (0.5%), and more held layers by 0.07 eV (4.5%), where the percentages are of those energies' mean size.", "method": "Plane-wave PAW DFT. rev-vdW-DF2 made the structures and vibrations, from starts that learned potentials proposed, and r²SCAN+rVV10, optB88-vdW and RPBE are single points on those structures. optB88-vdW is close kin to rev-vdW-DF2, so their agreement shows little, and RPBE has no dispersion, so it binds large fragments too weakly. A star marks what is adsorbed. Each fragment is alone in its cell on a clean face, where a film that grows is crowded and rough. Energies are electronic, with no zero-point energy unless they say so. The slab is Al66Ti18, with its lowest 48 atoms held, in a cell of 1.40 nm² by 22.5 Å, with a dipole correction. Its k-mesh is 2×2 shifted for structures and 3×3 shifted for energies, which are extrapolated from a Gaussian smearing of 0.2 eV. Each energy had a search for lower electronic states. rev-vdW-DF2's also tested for a magnet, and the other methods have spin only where it found one. Free molecules and solids were relaxed in rev-vdW-DF2 too, in cells and meshes of their own, and each method has one cutoff for them and the slab. Atoms count as bonded within 1.22 times the sum of their covalent radii plus 0.1 Å, and hollows of different stacking aren't told apart. Wavenumbers are with the slab held still, so by the reduced mass the stretch of a bond to one of its atoms is too low, by up to about half where that atom is much the lighter.", "search": "The learned potential PET-MAD relaxed 40 starts, which were made by docking it at random sites. It then tried 16 changes to the lowest. Another learned potential relaxed 48 more starts. DFT relaxed 4 of the proposed structures.", "known_errors": ["Against 9 binding energies of H, O and small molecules on Ru, Rh and Ir, derived from measurements, the mean absolute error was 0.33 eV (29% of the mean size) in rev-vdW-DF2, 0.49 (43%) in r²SCAN+rVV10, 0.33 (29%) in optB88-vdW and 0.29 (25%) in RPBE. In rev-vdW-DF2, all of them were too strong. RPBE's error is mostly that of NH₃ and two alkanes, which it binds too weakly or not at all. In rev-vdW-DF2, 7 differences between them of over 0.2 eV (0.61 on average) were 25% off, and 100% had the right sign. So rev-vdW-DF2 missed our pass mark (0.2 eV and 25%, with differences under 50% off and 85% right in sign). Trends between faces are barely tested. No measured case had a halogen, a precursor or a large ligand, or was on Mo or a compound.", "No measured case had B, Si, P, a bare cluster or a C–C scission, and the error in an energy of formation grows with each atom.", "A random 75 early fragments were searched again, about three times as hard and from another seed. In rev-vdW-DF2 that found a state over 0.1 eV lower (3% of a mean formation energy) in 6 of them, by at most 0.8 eV. The larger ones among them had had about 50 to 65 starts on PET-MAD, where later ones have 112."], "formation_energy_eV": {"reaction": "CH4(g) + SiH4(g) → SiC* + 4 H2(g)", "rev-vdW-DF2": 1.21, "r²SCAN+rVV10": 1.44, "optB88-vdW": 1.27, "RPBE": 1.8, "range": "0.59 eV, 41% of their mean size (0.23 eV without RPBE)", "signs": "agree"}, "in_rev-vdW-DF2": {"bonded": "C to 3 Al and 1 Ti; Si to 5 Al and 1 Ti", "bonds_to_the_slab_Å": {"C1–Al(s)": [2.01, 2.13, 2.13], "C1–Ti(s)": [2.02], "Si2–Al(s)": [2.56, 2.59, 2.59, 3.01, 3.02], "Si2–Ti(s)": [3.15]}, "own_bonds_Å": {"C1–Si2": 1.91}, "bader_charge_e": -2.91, "bader_charges_e": {"C1": -2.7, "Si2": -0.21}, "work_function_eV": {"clean": 4.3, "with_it": 4.31}, "d_band_centre_of_the_bonded_atoms_when_clean_eV": 1.23, "largest_move_of_a_slab_atom_Å": 0.38, "wavenumbers_cm-1": "174 235 285 479 501 682", "poses_and_their_eV_above_it_on_the_structures_mesh": [["C to 3 Al and 1 Ti; Si to 5 Al and 1 Ti", 0.0], ["C to 2 Al and 1 Ti; Si to 2 Al and 1 Ti", 0.21], ["C to 2 Al and 1 Ti; Si to 3 Al and 1 Ti", 0.24], ["C to 3 Al and 1 Ti; Si to 4 Al and 1 Ti", 0.32]], "structure_Å": "C1 0.00 0.00 0.13; Si2 -1.68 0.00 1.04; Ti(s) 1.53 0.00 -1.19; Al(s) -1.21 0.00 -1.47; Al(s) 0.23 -2.12 0.07; Al(s) 0.23 2.12 0.07; Ti(s) -3.85 0.00 -1.24; Al(s) -2.53 2.25 0.07; Al(s) -2.53 -2.24 0.08"}, "run_times": ["a search for a fragment's poses with the learned potential PET-MAD (86 atoms): 122 s on 16 vCPUs (AMD EPYC).", "relaxations with a learned potential, and not DFT (86 atoms): 5 s on one shared H100.", "rev-vdW-DF2 relaxation of a slab, 5 runs (84 to 86 atoms): 22 to 62 s each on 16 vCPUs (AMD EPYC, Intel Xeon).", "rev-vdW-DF2 single point on a slab, with a search for lower electronic states, 3 runs (84 to 86 atoms): 23 to 613 s each on 16 vCPUs (AMD EPYC, Intel Xeon).", "r²SCAN+rVV10 single point on a slab, with a search for lower electronic states, 2 runs (84 to 86 atoms): 110 to 205 s each on 16 vCPUs (AMD EPYC, Intel Xeon).", "optB88-vdW single point on a slab, with a search for lower electronic states, 2 runs (84 to 86 atoms): 43 to 104 s each on 16 vCPUs (AMD EPYC, Intel Xeon).", "RPBE single point on a slab, with a search for lower electronic states, 2 runs (84 to 86 atoms): 23 to 31 s each on 16 vCPUs (AMD EPYC).", "rev-vdW-DF2 force constants of an adsorbate by finite differences in the DFT code (86 atoms): 428 s on 16 vCPUs (Intel Xeon)."]}